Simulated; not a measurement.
{"formula": "AcScMoO6", "space_group": "P312", "property": "Bader charges", "method": {"name": "r²SCAN, with Bader's analysis of the density", "program": "our DFT code", "known_error": "In our tests on over 100 crystals, our DFT code's and VASP's mean charges of an element differed by 0.01 e in the median, and by about 0.3 e at most, in perchlorates, where our DFT code's match a calculation with all the electrons."}, "notes": ["A Bader charge is not an oxidation state: in a salt it's usually smaller, and in an alloy it also counts how the atoms share the space.", "Our own script averages the atoms' charges, and gives any maximum of the density on a bond between two like atoms of a non-metal or metalloid to those atoms.", "The values leave out spin–orbit coupling.", "The remaining notes are on the crystal's structure and ground state.", "The gap in r²SCAN is typically 20 to 30% too narrow, by our tests."], "structure": {"cell": {"a": 5.329, "c": 5.283}, "sites": [["Sc", "1a", 0, 0, 0], ["Ac", "1d", "1/3", "2/3", 0.5], ["Mo", "1e", "2/3", "1/3", 0], ["O", "6l", 0.3565, 0.0549, 0.7924]], "relaxed_in": "r²SCAN", "starting_structure": "a calculated one from the Alexandria database"}, "values": {"mean_charges_e": {"Sc": 2.09, "Ac": 2.43, "Mo": 2.89, "O": -1.23}, "mean_basin_volumes_Å3": {"Sc": 8.2, "Ac": 22.7, "Mo": 8.4, "O": 15.1}}, "ground_state": {"method": "r²SCAN", "program": "our DFT code", "energy_above_hull_meV_per_atom": 48, "magnetic_order": "none"}, "run_times": {"this_property": ["Our DFT code, r²SCAN single point with Bader charges (9 atoms, 7×7×7 k-mesh): 27 s on 4 vCPUs (Intel Xeon)."]}}